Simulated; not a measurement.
{"formula": "LaP", "space_group": "Fm-3m", "property": "relaxed structure and ground state", "method": {"name": "MS2", "program": "VASP 6.6.1", "in_general": "The crystal is relaxed with density functional theory in VASP, a plane-wave PAW code, using MS2, a meta-GGA functional, with spin. DFT starts from a learned potential's guess (PET-MAD or PET-OMat) where that lies near the starting structure, and from the starting structure too where the guess goes far. A few collinear magnetic orders are tried wherever a moment survives, and the relaxation keeps the starting symmetry unless such an order lowers it. All this is at 0 K, for perfectly ordered crystals, without zero-point energy, spin–orbit coupling, a Hubbard U or long-range dispersion forces. VASP gives the energies, forces and stresses, and our own optimiser moves the atoms and the cell, with the stress corrected for the finite cutoff. In our tests, runs on one structure settled in states up to 0.17 eV per atom apart, and volumes were up to 8% too small."}, "structure": {"cell": {"a": 6.034}, "sites": [["La", "4a", 0, 0, 0], ["P", "4b", 0.5, 0.5, 0.5]], "relaxed_in": "MS2", "starting_structure": "a measured one from the Crystallography Open Database", "before_relaxation": {"space_group": "Fm-3m", "cell": {"a": 6.025}, "sites": [["La", "4a", 0, 0, 0], ["P", "4b", 0.5, 0.5, 0.5]]}}, "values": {"volume_Å3_per_atom": 27.46, "density_g_per_cm3": 5.14, "formation_energy_eV_per_atom": -1.659, "band_gap_eV": 0.0, "magnetic_order": "none"}, "measured": ["Measured at an unlisted temperature: a = 6.025 Å (Meng and Ren, Journal of Solid State Chemistry 95, 346, 1991; COD 1538844). The relaxed volume is 0.5% larger."], "notes_on_the_results": {"notes": ["Relaxed LaP: space group Fm-3m, 2 atoms in the primitive cell, 27.46 Å³ per atom, 5.14 g/cm³", "Neighbours: La has 6 P at 3.02 Å [LaP₆ octahedron]. P has 6 La at 3.02 Å.", "Formation energy: −1.659 eV per atom, from double hcp La (space group P6_3/mmc) and black P (space group Cmce; measured enthalpies usually start from red P or else from white P, which lies higher).", "Magnetism: no moments. No lower state came from starting with parallel spins.", "Band gap (MS2): none, or under 0.05 eV, as the valence and conduction bands touch or nearly do. The density of states at the Fermi level, averaged over about 0.1 eV, is 0.03 per eV per atom."]}, "run_times": {"this_calculation": ["VASP, MS2 single point, 3 runs (2 atoms, light settings): from 16 s (9×9×9 k-mesh) to 27 s (9×9×9 k-mesh, spin-polarised) on 4 vCPUs (AMD EPYC), summing to 65 s.", "The learned potential PET-OMat, finite-difference Hessian to precondition DFT's relaxation, 2 runs (2 atoms): 5 to 9 s each on 4 vCPUs (AMD EPYC).", "VASP, MS2 relaxation, 2 runs (2 atoms, 3 steps): 82 s (1,024 k-points) and 87 s (2,000 k-points) on 4 vCPUs (AMD EPYC).", "VASP, MS2 single point with band energies (2 atoms, 9×9×9 k-mesh, bands at 311 k-points): 2.1 min on 4 vCPUs (AMD EPYC).", "Together these used 25 vCPU-minutes."]}}